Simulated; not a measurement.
{"formula": "PdPt6Al", "space_group": "P4/mmm", "property": "orbital make-up of the electronic states", "method": {"name": "r²SCAN, with Löwdin's projections of the states", "program": "our DFT code", "known_error": "In our tests on 61 crystals, our DFT code and VASP agreed within 0.05 eV on a centre and 1 point on a share nine times in ten, but another choice of orbitals often changes a share by 10 to 60% of itself, and typically moves a centre by 0.1 eV, or by 0.3 for an early metal's d and 0.7 for a metal's p."}, "notes": ["Our DFT code projects the states on free atoms' orbitals, made orthogonal by Löwdin's method, and our own script averages over energy, so counts and shares are approximate.", "A shell's centre is the mean energy of the middle 80% of its filled states, over all its element's atoms, and its marks are the means around their 10% and 90% points. Its count includes its share of the bonds, so a formally empty shell has one too.", "Energies are from the Fermi level, and states are counted down to −12 eV, or −17 for Al 3p. A shell may have gaps between its marks, so its centre is a mean and needn't be a level. Weight in a distant band can pull a mark far out, and the centre too.", "Densities of states are of both spins, and are converged to about 5%, except beside narrow peaks and in dips. Those at the Fermi level are averaged over about 0.1 eV, so beside a steep edge they take in its tail.", "The rest of the states lies in shells that aren't named, such as most elements' outer s, or in no orbital, as between the atoms. Most metals' empty p shells aren't projected on, so their neighbours' counts and shares take in part of that weight.", "These states are calculated without spin–orbit coupling, which would split Pt 5d."], "structure": {"cell": {"a": 3.915, "c": 7.802}, "sites": [["Pd", "1a", 0, 0, 0], ["Pt", "1c", 0.5, 0.5, 0], ["Pt", "1d", 0.5, 0.5, 0.5], ["Pt", "4i", 0, 0.5, 0.2576], ["Al", "1b", 0, 0, 0.5]], "relaxed_in": "r²SCAN", "starting_structure": "a calculated one from the Alexandria database"}, "values": {"filled_shells": {"Pd 4d": {"electrons_per_atom": 9.3, "centre_eV": -2.72, "lower_mark_eV": -5.4, "upper_mark_eV": -0.6}, "Pt 5d": {"electrons_per_atom": 9.0, "centre_eV": -3.5, "lower_mark_eV": -6.1, "upper_mark_eV": -0.9}, "Al 3p": {"electrons_per_atom": 2.1, "centre_eV": -5.11, "lower_mark_eV": -8.0, "upper_mark_eV": -1.6}}, "states_at_the_fermi_level_per_eV_per_atom": 0.89, "mean_states_per_eV_per_atom_in_ranges_from_the_fermi_level": {"−1.5 to 0 eV": 1.08, "−0.3 to 0 eV": 0.99, "0 to 0.3 eV": 0.84, "0 to 1.5 eV": 0.44}, "shares_at_the_fermi_level_percent": {"Pt 5d": 81, "Pd 4d": 9, "Al 3p": 1, "the rest": 8}, "states_at_the_fermi_level_per_eV_per_atom_of_its_element": {"Pd 4d": 0.66, "Pt 5d": 0.96, "Al 3p": 0.1}}, "ground_state": {"method": "r²SCAN", "program": "our DFT code", "energy_above_hull_meV_per_atom": 7, "magnetic_order": "none"}, "notes_on_the_results": {"notes": ["Within 1.5 eV of the Fermi level the density of states, per eV and atom and averaged over about 0.1 eV, is highest (1.34) at −0.70 eV. Within 1.5 eV of the Fermi level it is lowest (0.16) at the upper end of that range."]}, "run_times": {"this_property": ["Our DFT code, r²SCAN single point with density of states (8 atoms, 405 k-points, 2,601-point k-mesh for the density of states): 11 s on 16 vCPUs (AMD EPYC)."]}}